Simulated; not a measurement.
{"formula": "Zn2(AsO4)(OH)", "space_group": "P-1", "property": "infrared spectrum", "method": {"name": "r²SCAN, from the harmonic vibrations at Γ and the Born charges", "program": "dft", "known_error": "In our tests of r²SCAN on 200 measured infrared and Raman lines of 41 crystals, half of the frequencies were within 1.6% and nine in ten within 7%, soft ones worst, but no intensity was compared with a measurement."}, "notes": ["By symmetry, the optical modes are 27Ag, seen in Raman spectra alone; and 24Au, seen in infrared spectra alone.", "Only a few kinds of bond are examined in naming a mode's motion, so it may also stretch others.", "The lines are at their harmonic, transverse frequencies. Stability away from Γ wasn't calculated. Intensities are areas, averaged over directions and for a mole of the formula as it's written. A relative one has the largest as 100, and is null where symmetry forbids the line. Only the main shares of the kinetic energy are given.", "Harmonic stretches of bonds to H lie several per cent above the real ones.", "The remaining notes are on the crystal's structure and ground state.", "The gap in r²SCAN is typically 20 to 30% too narrow, by our tests."], "caution": "Some of these results are doubtful; see the notes after them.", "structure": {"cell": {"a": 5.623, "b": 5.815, "c": 6.728, "alpha": 76.57, "beta": 75.97, "gamma": 87.93}, "sites": [["Zn", "2i", 0.0217, 0.2339, 0.3127], ["Zn", "2i", 0.3929, 0.7499, 0.9996], ["H", "2i", 0.4261, 0.4046, 0.3121], ["As", "2i", 0.1687, 0.2539, 0.7748], ["O", "2i", 0.045, 0.7523, 0.996], ["O", "2i", 0.0553, 0.1115, 0.6242], ["O", "2i", 0.2384, 0.5349, 0.6414], ["O", "2i", 0.3526, 0.3906, 0.1983], ["O", "2i", 0.4231, 0.1171, 0.8332]], "relaxed_in": "r²SCAN", "starting_structure": "a measured one from the Crystallography Open Database"}, "values": {"infrared_active_lines": 24, "strongest_line_cm-1": 790, "its_intensity_km_per_mol": 631, "total_intensity_km_per_mol": 4586, "highest_polar_longitudinal_frequency_cm-1": 3602, "lines": [{"frequency_cm-1": 85, "symmetry": "Au", "relative_intensity": 1, "raman_active": false, "kinetic_energy": "Zn 65%, O 27%"}, {"frequency_cm-1": 87, "symmetry": "Ag", "relative_intensity": null, "raman_active": true, "kinetic_energy": "Zn 67%, As 17%, O 15%"}, {"frequency_cm-1": 98, "symmetry": "Ag", "relative_intensity": null, "raman_active": true, "kinetic_energy": "Zn 75%, O 15%"}, {"frequency_cm-1": 116, "symmetry": "Ag", "relative_intensity": null, "raman_active": true, "kinetic_energy": "Zn 40%, As 30%, O 30%"}, {"frequency_cm-1": 120, "symmetry": "Ag", "relative_intensity": null, "raman_active": true, "kinetic_energy": "Zn 72%, O 16%"}, {"frequency_cm-1": 127, "symmetry": "Au", "relative_intensity": 7, "raman_active": false, "kinetic_energy": "Zn 88%"}, {"frequency_cm-1": 137, "symmetry": "Ag", "relative_intensity": null, "raman_active": true, "kinetic_energy": "Zn 57%, As 24%, O 18%"}, {"frequency_cm-1": 145, "symmetry": "Au", "relative_intensity": 20, "raman_active": false, "kinetic_energy": "Zn 49%, O 28%, As 23%"}, {"frequency_cm-1": 163, "symmetry": "Au", "relative_intensity": 10, "raman_active": false, "kinetic_energy": "Zn 63%, O 31%"}, {"frequency_cm-1": 170, "symmetry": "Ag", "relative_intensity": null, "raman_active": true, "kinetic_energy": "Zn 50%, O 29%, As 20%"}, {"frequency_cm-1": 172, "symmetry": "Ag", "relative_intensity": null, "raman_active": true, "kinetic_energy": "O 58%, Zn 37%"}, {"frequency_cm-1": 176, "symmetry": "Au", "relative_intensity": 15, "raman_active": false, "kinetic_energy": "O 66%, Zn 28%"}, {"frequency_cm-1": 187, "symmetry": "Ag", "relative_intensity": null, "raman_active": true, "kinetic_energy": "O 50%, Zn 48%"}, {"frequency_cm-1": 201, "symmetry": "Au", "relative_intensity": 25, "raman_active": false, "kinetic_energy": "O 56%, Zn 34%"}, {"frequency_cm-1": 230, "symmetry": "Ag", "relative_intensity": null, "raman_active": true, "kinetic_energy": "O 48%, Zn 35%, As 16%"}, {"frequency_cm-1": 230, "symmetry": "Au", "relative_intensity": 9, "raman_active": false, "kinetic_energy": "O 61%, Zn 30%"}, {"frequency_cm-1": 238, "symmetry": "Ag", "relative_intensity": null, "raman_active": true, "kinetic_energy": "O 50%, Zn 28%, As 22%"}, {"frequency_cm-1": 266, "symmetry": "Au", "relative_intensity": 4, "raman_active": false, "kinetic_energy": "O 55%, Zn 24%, As 21%"}, {"frequency_cm-1": 277, "symmetry": "Ag", "relative_intensity": null, "raman_active": true, "kinetic_energy": "O 88%", "motion": "shifts OH groups"}, {"frequency_cm-1": 283, "symmetry": "Ag", "relative_intensity": null, "raman_active": true, "kinetic_energy": "O 44%, As 37%, Zn 19%"}, {"frequency_cm-1": 289, "symmetry": "Au", "relative_intensity": 3, "raman_active": false, "kinetic_energy": "O 57%, As 24%, Zn 19%"}, {"frequency_cm-1": 304, "symmetry": "Au", "relative_intensity": 14, "raman_active": false, "kinetic_energy": "O 88%", "motion": "shifts OH groups"}, {"frequency_cm-1": 310, "symmetry": "Ag", "relative_intensity": null, "raman_active": true, "kinetic_energy": "O 69%, Zn 17%", "motion": "stretches Zn–O"}, {"frequency_cm-1": 314, "symmetry": "Au", "relative_intensity": 27, "raman_active": false, "kinetic_energy": "O 71%, As 20%", "motion": "bends AsO₄ groups"}, {"frequency_cm-1": 361, "symmetry": "Ag", "relative_intensity": null, "raman_active": true, "kinetic_energy": "O 81%", "motion": "shifts OH groups"}, {"frequency_cm-1": 372, "symmetry": "Au", "relative_intensity": 22, "raman_active": false, "kinetic_energy": "O 76%, Zn 18%", "motion": "shifts OH groups"}, {"frequency_cm-1": 384, "symmetry": "Ag", "relative_intensity": null, "raman_active": true, "kinetic_energy": "O 86%", "motion": "bends AsO₄ groups"}, {"frequency_cm-1": 413, "symmetry": "Ag", "relative_intensity": null, "raman_active": true, "kinetic_energy": "O 88%", "motion": "stretches Zn–O"}, {"frequency_cm-1": 426, "symmetry": "Au", "relative_intensity": 43, "raman_active": false, "kinetic_energy": "O 81%", "motion": "shifts OH groups"}, {"frequency_cm-1": 442, "symmetry": "Au", "relative_intensity": 16, "raman_active": false, "kinetic_energy": "O 80%", "motion": "bends AsO₄ groups"}, {"frequency_cm-1": 464, "symmetry": "Ag", "relative_intensity": null, "raman_active": true, "kinetic_energy": "O 87%", "motion": "bends AsO₄ groups"}, {"frequency_cm-1": 467, "symmetry": "Au", "relative_intensity": 32, "raman_active": false, "kinetic_energy": "O 83%", "motion": "bends AsO₄ groups"}, {"frequency_cm-1": 479, "symmetry": "Au", "relative_intensity": 29, "raman_active": false, "kinetic_energy": "O 90%", "motion": "bends AsO₄ groups"}, {"frequency_cm-1": 483, "symmetry": "Ag", "relative_intensity": null, "raman_active": true, "kinetic_energy": "O 85%", "motion": "bends AsO₄ groups"}, {"frequency_cm-1": 495, "symmetry": "Ag", "relative_intensity": null, "raman_active": true, "kinetic_energy": "O 89%", "motion": "bends AsO₄ groups"}, {"frequency_cm-1": 509, "symmetry": "Ag", "relative_intensity": null, "raman_active": true, "kinetic_energy": "O 87%", "motion": "shifts OH groups"}, {"frequency_cm-1": 510, "symmetry": "Au", "relative_intensity": 27, "raman_active": false, "kinetic_energy": "O 93%", "motion": "bends AsO₄ groups"}, {"frequency_cm-1": 773, "symmetry": "Au", "relative_intensity": 93, "raman_active": false, "kinetic_energy": "O 80%, As 19%", "motion": "stretches As–O antisymmetrically"}, {"frequency_cm-1": 779, "symmetry": "Au", "relative_intensity": 49, "raman_active": false, "kinetic_energy": "O 48%, H 43%"}, {"frequency_cm-1": 780, "symmetry": "Ag", "relative_intensity": null, "raman_active": true, "kinetic_energy": "O 73%", "motion": "stretches As–O antisymmetrically"}, {"frequency_cm-1": 790, "symmetry": "Au", "relative_intensity": 100, "raman_active": false, "kinetic_energy": "O 78%, As 17%", "motion": "stretches As–O antisymmetrically"}, {"frequency_cm-1": 806, "symmetry": "Ag", "relative_intensity": null, "raman_active": true, "kinetic_energy": "H 58%, O 34%", "motion": "turns OH groups"}, {"frequency_cm-1": 812, "symmetry": "Au", "relative_intensity": 6, "raman_active": false, "kinetic_energy": "O 87%", "motion": "stretches As–O symmetrically"}, {"frequency_cm-1": 828, "symmetry": "Ag", "relative_intensity": null, "raman_active": true, "kinetic_energy": "O 82%", "motion": "stretches As–O"}, {"frequency_cm-1": 840, "symmetry": "Ag", "relative_intensity": null, "raman_active": true, "kinetic_energy": "O 76%", "motion": "stretches As–O antisymmetrically"}, {"frequency_cm-1": 860, "symmetry": "Au", "relative_intensity": 63, "raman_active": false, "kinetic_energy": "O 54%, H 36%", "motion": "stretches As–O antisymmetrically"}, {"frequency_cm-1": 870, "symmetry": "Ag", "relative_intensity": null, "raman_active": true, "kinetic_energy": "O 84%", "motion": "stretches As–O"}, {"frequency_cm-1": 922, "symmetry": "Ag", "relative_intensity": null, "raman_active": true, "kinetic_energy": "H 87%", "motion": "turns OH groups"}, {"frequency_cm-1": 955, "symmetry": "Au", "relative_intensity": 30, "raman_active": false, "kinetic_energy": "H 87%", "motion": "turns OH groups"}, {"frequency_cm-1": 3591, "symmetry": "Au", "relative_intensity": 84, "raman_active": false, "kinetic_energy": "H 94%", "motion": "stretches O–H"}, {"frequency_cm-1": 3601, "symmetry": "Ag", "relative_intensity": null, "raman_active": true, "kinetic_energy": "H 94%", "motion": "stretches O–H"}]}, "ground_state": {"method": "r²SCAN", "program": "dft", "energy_above_hull_meV_per_atom": 0, "magnetic_order": "none"}, "notes_on_the_results": {"notes": ["The second strongest line, at 773 cm⁻¹, is 93% as strong as the strongest, so a small error could make them change places.", "The Born charges, as means over directions and each element's atoms, are 2.25 for Zn, 0.50 for H, 3.39 for As and −1.68 for O. A line's dipole needn't follow from the mean Born charges, since their principal values run from 1.67 to 2.65 for Zn and from −2.70 to −0.99 for O."]}, "run_times": {"this_property": ["r²SCAN DFPT Γ-point phonons, permittivity and Born charges with their ground state (18 atoms, 48 k-points, further k-points of its own for the field's response): 31 s on 16 vCPUs (AMD EPYC)."]}}